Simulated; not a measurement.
{"formula": "CuSiO3·H2O", "space_group": "R-3", "property": "the elastic constants, and the bulk, shear and Young's moduli", "method": {"name": "small strains, starting from the crystal as relaxed in rVV10", "program": "VASP 6.6.1", "run_in": "rVV10", "as_run": ["VASP strained the relaxed crystal, in rVV10."], "in_general": "The cell is strained slightly along each independent direction, its atoms are relaxed, and the elastic constants are read from the stresses, in the ground state's own method and magnetic order. The moduli are Hill's means for a dense polycrystal at 0 K. They say how a perfect crystal gives at first, and nothing of when it yields or breaks. Our DFT code, VASP or ABINIT gives the forces and stresses, and our own scripts fit the constants to them. Outside our DFT code they also relax the atoms, and they correct VASP's stress for its cutoff."}, "notes": ["VASP strained the relaxed crystal, in rVV10."], "structure": {"cell": {"a": 14.749, "c": 7.836}, "sites": [["Cu", "18f", 0.0028, 0.4052, 0.4335], ["H", "18f", 0.025, 0.1498, 0.9563], ["H", "18f", 0.063, 0.8895, 0.1927], ["Si", "18f", 0.0423, 0.8252, 0.5422], ["O", "18f", 0.0214, 0.7204, 0.4365], ["O", "18f", 0.0475, 0.8663, 0.073], ["O", "18f", 0.067, 0.5585, 0.3841], ["O", "18f", 0.0711, 0.1802, 0.416]], "relaxed_in": "rVV10", "starting_structure": "a measured one from the Crystallography Open Database"}, "values": {"bulk_modulus_in_GPa": 90, "shear_modulus_in_GPa": 38, "Young's_modulus_in_GPa": 101}, "notes_on_the_results": {"notes": ["Elastic constants in GPa (atoms relaxed under strains of about 1%, x along a and y in the plane of a and b, averaged over magnetic domains): C₁₁ = 144, C₁₂ = 68.2, C₁₃ = 58.1, C₃₃ = 157, C₄₄ = 38.5, C₁₄ = 10.9, C₁₅ = 5.1.", "A polycrystal, by Hill's mean: bulk modulus 90.4 GPa, shear modulus 38.5 GPa, Young's modulus 101 GPa, Poisson's ratio 0.31."]}, "run_times": {"this_calculation": ["The learned potential PET-OMat, finite-difference Hessian to precondition DFT's relaxation, 13 runs (48 atoms): 32 to 37 s each on 4 vCPUs (AMD EPYC), summing to 7.5 min.", "VASP, rVV10 relaxation in a fixed cell for the elastic constants, 13 runs (48 atoms, 120 k-points, spin-polarised): from 60 min (2 steps) to 2.5 h (4 steps) on 32 vCPUs, summing to 22 h.", "VASP, rVV10 single point for the elastic constants (48 atoms, 120 k-points, spin-polarised): 32 min on 32 vCPUs (Intel Xeon).", "Together these used 726 vCPU-hours."]}}